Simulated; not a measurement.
{"formula": "Y3Re2O10", "space_group": "C2/m", "property": "relaxed structure and formation energy", "method": {"name": "r²SCAN", "program": "dft", "known_error": "On oxides and halides in our tests, it missed measured formation enthalpies by 0.07 eV per atom and volumes by 1% on average. Its competing phases and elements may have used any of our builds. Put on one zero, their energies agreed within 0.13 meV per atom in nine of ten, but about one magnetic run in fifty ended in another state."}, "notes": ["A learned potential took the relaxation's first steps, and DFT finished it. No distortion of lower symmetry was looked for, except any that an order of spins or orbitals brings, so the crystal may be unstable against one.", "The values with spin–orbit coupling rest on a further run, with no atom moved and the spins started along c. All the others leave it out.", "The hull is built from a list of measured and predicted phases of these elements, in the same method. Most of those were relaxed by a learned potential and then loosely by DFT, which in a few left the potential's cell as it was.", "In our tests the cohesive energies of 22 transition metals missed by 0.4 eV per atom on average, and a compound carries its elements' errors in proportion.", "A label such as Y1 counts that element's sites, in the structure's order.", "The formation energy is relative to hcp Y (ferromagnetic in r²SCAN, unlike the real metal; the moments lower that metal by about 40 meV per Y atom), hcp Re and O₂ molecules.", "Our list of phases has no other structure of this formula, so none was compared.", "Its gap is called direct or indirect in the zone of the magnetic cell, which is twice as large as the crystal's primitive cell and folds its bands.", "r²SCAN can choose the wrong magnetic order, or give one to a crystal that really has none."], "caution": "Some of these results are doubtful; see the notes after them.", "structure": {"cell": {"a": 7.587, "b": 7.467, "c": 6.944, "beta": 114.02}, "sites": [["Y", "2a", 0, 0, 0], ["Y", "4h", 0, 0.2552, 0.5], ["Re", "4i", 0.3671, 0, 0.8226], ["O", "4i", 0.0895, 0, 0.7141], ["O", "4i", 0.3372, 0, 0.5259], ["O", "4i", 0.3411, 0, 0.0909], ["O", "8j", 0.131, 0.2534, 0.2182]], "relaxed_in": "r²SCAN", "before_relaxation": {"source": "a guess, made by putting other elements into another crystal's structure, and relaxing or resizing it with learned potentials", "space_group": "C2/m", "cell": {"a": 7.58, "b": 7.463, "c": 6.962, "beta": 114.05}, "sites": [["Y", "2a", 0, 0, 0], ["Y", "4h", 0, 0.2525, 0.5], ["Re", "4i", 0.3698, 0, 0.8237], ["O", "4i", 0.091, 0, 0.7145], ["O", "4i", 0.3399, 0, 0.5313], ["O", "4i", 0.3426, 0, 0.0896], ["O", "8j", 0.1376, 0.2501, 0.2188]]}}, "values": {"formation_energy_eV_per_atom": -2.806, "energy_above_hull_meV_per_atom": 48, "cohesive_energy_eV_per_atom": 6.53, "band_gap_eV": 0.48, "gap_is_direct": false, "least_direct_gap_eV": 0.67, "density_g_per_cm3": 7.39, "volume_Å3_per_atom": 11.98, "magnetic_order": "antiferromagnetic", "kind_of_order_is_decided_in_this_method": true, "net_moment_μB_per_formula_unit": 0.0, "formation_energy_with_spin_orbit_eV_per_atom": -2.798, "band_gap_with_spin_orbit_eV": 0.45, "dimensions_of_bonding": 3, "is_polar": false, "nearest_neighbours_Å": {"Re–O": 1.86, "Y–O": 2.25}, "neighbours": {"Y1": "8 O (2 at 2.35, 4 at 2.37 and 2 at 2.40 Å) [YO₈ cube]", "Y2": "8 O at 2.25 to 2.68 Å [4 more O at 3.14 to 3.17 Å]", "Re": "6 O at 1.86 to 2.04 Å and 1 Re at 2.47 Å [ReO₆ octahedron, angles 81 to 104°]", "O1": "1 Re at 1.93 Å and 3 Y (2 at 2.34 and 1 at 2.35 Å)", "O2": "1 Re at 1.98 Å and 2 Y at 2.25 Å", "O3": "2 Re at 1.95 and 2.04 Å (76° apart) and 1 Y at 2.40 Å", "O4": "1 Re at 1.86 Å and 3 Y (1 at 2.37, 1 at 2.53 and 1 at 2.68 Å)"}, "shortest_distances_of_other_pairs_Å": {"Y–Re": 3.35, "Y–Y": 3.66}, "lowest_mixture_of_other_formulas": [{"formula": "Y5Re2O12", "space_group": "C2/m", "share_of_atoms": 0.691, "formation_energy_eV_per_atom": -3.183, "structure_is_from": "the Materials Project"}, {"formula": "YRe3O12", "space_group": "P6_3/m", "share_of_atoms": 0.291, "formation_energy_eV_per_atom": -2.149, "structure_is_by_analogy": true}, {"formula": "ReO2", "space_group": "Pbcn", "share_of_atoms": 0.018, "formation_energy_eV_per_atom": -1.644, "structure_is_from": "the Materials Project"}], "energy_above_that_mixture_meV_per_atom": 48}, "notes_on_the_results": {"notes": ["Through its 8 O, Y1 shares edges with 4 Y and 2 Re, and corners with 4 Y and 6 Re. Through its 8 O, Y2 shares edges with 6 Y and 4 Re, and corners with 2 Y. Through its 6 O, Re shares edges with 5 Y and 1 Re, and corners with 3 Y.", "The relaxed crystal is itself among the listed phases, one built by analogy with a form of Pr₃Re₂O₁₀.", "In r²SCAN, a gap as narrow as this crystal's is often half the real one, or less."]}, "run_times": {"relaxation_and_ground_state": ["The learned potential PET-MAD, first guess at the structure, which DFT may not use (15 atoms): 14 s on 4 vCPUs (AMD EPYC).", "r²SCAN single point, 7 runs (15 atoms): from 13 s (64 k-points, light settings) to 28 s (64 k-points, spin-polarised, light settings) on 4 vCPUs (Intel Xeon), summing to 2.0 min.", "r²SCAN single point, 14 runs (spin-polarised): from 9 s (30 atoms, 32 k-points, light settings) to 79 s (30 atoms, 150 k-points) on 16 vCPUs (Intel Xeon), summing to 5.3 min.", "r²SCAN relaxation (15 atoms, 128 k-points, spin-polarised, 7 steps): 26 s on 16 vCPUs (Intel Xeon).", "r²SCAN single point with band energies, 4 runs (30 atoms, spin-polarised): from 31 s (40 k-points, bands at 14 k-points) to 3.2 min (150 k-points, bands at 15 k-points) on 16 vCPUs (Intel Xeon), summing to 8.1 min.", "r²SCAN+SOC single point with band energies (30 atoms, 40 k-points, bands at 14 k-points): 70 s on 16 vCPUs (Intel Xeon).", "Together these used 4.1 vCPU-hours."]}}